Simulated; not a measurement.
{"material": "amorphous As₂₉Ge₂₁Se₅₀", "family": "infrared chalcogenide glasses", "design": {"base": "Se", "second": "Ge", "second_percent": 21, "third": "As", "third_percent": 29, "fourth": null, "fourth_percent": 0}, "nominal_atomic_percent": {"As": 29.0, "Ge": 21.0, "Se": 50.0}, "method": "One cell of this glass, which learned potentials quenched from the melt and DFT then relaxed. One cell's values scatter about the glass's. The melts were cooled under a load, which was chosen to bring six trial glasses near their measured densities. So fast a quench leaves more disorder than a real glass has, and the composition may really crystallise or unmix. VASP then calculated the cells in r²SCAN+rVV10 at one k-point, without spin. A cell counts as relaxed if no force is over 0.15 eV/Å. A learned potential proposes how the ions follow a strain or a field, and directions in which it slides are pinned. That can leave one cell's modulus a fifth too high. The moduli are Voigt's averages, an upper bound. Neighbours are counted within 0.4 Å of the sum of their covalent radii but not across four-membered rings, and their means are over the atoms. The mean bond length averages each kind of bond's median. The formation energy is from the elements' crystals and molecules, whose runs had their own cutoff and k-meshes, with no correction. The electrons' responses are plain r²SCAN's. The spectrum is of independent electrons on a finer mesh, with the empty bands raised by HSE06's shift. Tauc's line is fitted where α is 100,000 to 400,000 per cm. The index is at 1550 nm, from that spectrum alone. The index leaves out the defects' absorption, below the Tauc gap or under 0.25 eV in r²SCAN. A nearly gapless cell's index can be a fifth from the others'.", "check_against_measurements": {"summary": "Against measurements on chalcogenide films and glasses, this method's mean error, and its root-mean-square error in a change, were: density 3% low and 4% (32 cases, and 1 with no value); Young's modulus 14% low and 20% (32 cases); index 7% high and 11% (18 cases); dielectric constant κ 4% high and 24% (8 cases, and 2 with no value); Tauc gap 22% low and 29% (27 cases). Over amorphous materials of all sorts, they were 1% high and 2% for 50 bond lengths, and 1% high and 13% for 53 coordination numbers. Between like materials the Tauc gap did no better than predicting no change. There were too few cases to judge dielectric constant κ. No formation energy or thermal conductivity was compared.", "properties": {"density": {"bar": "met", "least_change_taken_as_resolved": "10%"}, "Young's modulus": {"bar": "missed, with an error in a change of 20%, against a bar of 13% and 44% for predicting no change", "least_change_taken_as_resolved": "22%"}, "refractive index": {"bar": "missed, with an error in a change of 11%, against a bar of 3.5% and 22% for predicting no change", "least_change_taken_as_resolved": "13%"}, "mean bond length": {"bar": "missed, with an error in a change of 2.7% among films, against a bar of 2% and 22% for predicting no change", "least_change_taken_as_resolved": "4%"}, "mean coordination number": {"bar": "missed, with an error in a change of 13% (15% among films), against a bar of 10% and 69% for predicting no change", "least_change_taken_as_resolved": "17%"}}, "failed": {"Tauc gap, between like materials": "an error in a change of 29%, against a bar of 9% and 24% for predicting no change"}}, "atoms_in_the_cell": {"As": 28, "Ge": 21, "Se": 49}, "density_g_per_cm3": 4.338, "youngs_modulus_gpa": 18.64, "mean_coordination": 2.714, "mean_bond_length_angstrom": 2.423, "formation_energy_ev_per_atom": -0.095, "bulk_modulus_gpa": 14.645, "shear_modulus_gpa": 7.237, "failures": [], "structure_from_the_learned_potential": {"cubic_cell_side_angstrom": 14.202, "positions_angstrom": {"As": [[11.93, 5.973, 10.74], [0.771, 11.213, 9.774], [12.212, 10.104, 12.55], [13.324, 7.88, 9.944], [7.42, 10.728, 2.328], [1.693, 13.519, 10.052], [3.328, 9.201, 5.261], [10.217, 2.003, 10.465], [3.645, 13.602, 5.399], [3.958, 10.503, 10.152], [3.066, 6.075, 7.082], [0.732, 13.604, 12.346], [0.799, 5.278, 7.768], [5.843, 11.868, 3.98], [2.189, 3.283, 0.561], [7.129, 12.425, 9.752], [6.379, 10.012, 10.059], [9.428, 4.222, 3.41], [10.093, 3.798, 12.274], [13.252, 12.054, 11.353], [2.84, 6.485, 12.748], [9.253, 5.375, 1.214], [6.357, 6.574, 7.778], [1.308, 3.012, 8.839], [7.696, 4.271, 12.514], [11.866, 3.773, 2.896], [4.035, 12.904, 10.794], [3.285, 6.784, 4.673]], "Ge": [[10.995, 9.437, 2.323], [6.985, 2.008, 11.857], [5.424, 8.271, 13.134], [4.775, 0.67, 13.431], [0.589, 10.981, 3.624], [0.285, 8.874, 4.976], [2.351, 12.779, 3.476], [9.239, 6.342, 9.09], [11.865, 12.085, 9.288], [11.427, 1.37, 3.081], [12.682, 10.62, 0.76], [2.817, 1.595, 6.032], [8.246, 7.633, 1.584], [4.363, 11.26, 7.885], [13.117, 13.822, 2.518], [10.768, 1.927, 13.675], [8.918, 13.18, 4.483], [11.824, 6.588, 4.424], [14.146, 1.786, 12.136], [9.038, 11.988, 8.262], [4.33, 4.204, 6.22]], "Se": [[13.846, 8.405, 12.264], [1.883, 3.168, 12.381], [3.127, 8.801, 13.425], [13.038, 2.492, 14.135], [13.619, 11.647, 7.808], [4.451, 2.302, 7.65], [1.603, 8.927, 6.932], [7.258, 4.146, 0.65], [5.055, 6.412, 11.706], [6.361, 5.344, 5.67], [12.027, 7.097, 2.151], [3.677, 12.765, 13.167], [9.38, 12.113, 2.416], [5.892, 7.774, 1.177], [8.395, 7.918, 7.537], [7.95, 1.549, 9.772], [1.175, 7.114, 3.627], [4.219, 12.04, 2.175], [12.338, 12.97, 0.444], [13.368, 2.646, 10.007], [7.113, 0.232, 13.441], [5.854, 13.1, 7.85], [1.198, 0.315, 2.29], [4.157, 1.869, 1.143], [12.313, 8.441, 5.824], [8.944, 11.3, 5.978], [10.309, 10.314, 9.428], [4.654, 2.015, 11.465], [12.84, 12.182, 4.202], [6.781, 14.094, 4.097], [3.358, 3.15, 4.313], [7.427, 4.844, 9.116], [9.649, 1.362, 1.488], [9.596, 9.088, 0.284], [11.24, 5.214, 8.53], [8.07, 8.807, 3.682], [5.269, 9.42, 6.618], [9.594, 5.993, 4.991], [1.08, 6.481, 9.853], [0.778, 10.323, 1.346], [2.437, 12.216, 6.887], [0.616, 1.753, 6.909], [6.884, 9.994, 12.413], [12.951, 4.521, 4.873], [9.888, 7.246, 11.177], [10.578, 13.836, 8.383], [10.388, 0.729, 5.128], [10.607, 0.193, 12.047], [3.218, 5.46, 0.723]]}}, "structure_relaxed_by_dft": {"cubic_cell_side_angstrom": 14.208, "positions_angstrom": {"As": [[11.959, 5.898, 10.868], [0.793, 11.16, 9.916], [12.135, 10.089, 12.562], [13.234, 7.795, 9.903], [7.329, 10.714, 2.28], [1.682, 13.496, 10.073], [3.499, 9.273, 5.292], [10.193, 2.025, 10.353], [3.585, 13.691, 5.316], [3.963, 10.541, 10.132], [3.292, 6.111, 7.238], [0.678, 13.599, 12.361], [0.946, 5.271, 7.775], [5.793, 11.909, 3.944], [2.139, 3.252, 0.675], [7.194, 12.394, 9.776], [6.38, 9.976, 9.948], [9.464, 4.23, 3.315], [10.08, 3.744, 12.224], [13.173, 12.069, 11.355], [2.618, 6.522, 12.919], [9.296, 5.409, 1.119], [6.528, 6.651, 7.373], [1.354, 2.982, 8.895], [7.688, 4.243, 12.391], [11.907, 3.75, 2.811], [4.037, 12.943, 10.836], [3.526, 6.839, 4.829]], "Ge": [[11.043, 9.413, 2.453], [6.951, 1.998, 11.75], [5.372, 8.154, 13.045], [4.753, 0.731, 13.459], [0.561, 10.943, 3.627], [0.39, 8.853, 5.068], [2.298, 12.766, 3.435], [9.196, 6.463, 9.242], [11.887, 12.009, 9.237], [11.404, 1.357, 3.031], [12.634, 10.583, 0.795], [2.723, 1.657, 5.971], [8.239, 7.625, 1.592], [4.34, 11.453, 7.897], [13.049, 13.787, 2.486], [10.697, 1.859, 13.629], [8.892, 13.197, 4.416], [11.984, 6.557, 4.41], [14.161, 1.793, 12.166], [9.025, 11.963, 8.204], [4.465, 4.187, 6.278]], "Se": [[13.786, 8.433, 12.203], [1.873, 3.188, 12.488], [3.125, 8.823, 13.484], [12.962, 2.48, 14.103], [13.7, 11.413, 7.88], [4.345, 2.241, 7.647], [1.785, 9.025, 6.978], [7.295, 4.191, 0.549], [4.721, 6.288, 11.696], [6.717, 4.791, 5.774], [12.411, 7.198, 2.207], [3.594, 12.852, 13.206], [9.318, 12.069, 2.364], [5.906, 7.73, 1.092], [8.637, 7.901, 7.433], [7.932, 1.67, 9.63], [1.4, 7.092, 3.773], [4.188, 12.048, 2.122], [12.292, 12.947, 0.401], [13.398, 2.665, 10.038], [7.088, 0.249, 13.37], [5.862, 13.274, 7.975], [1.114, 0.307, 2.282], [4.174, 1.885, 1.204], [12.494, 8.258, 6.003], [8.918, 11.309, 5.914], [10.289, 10.27, 9.365], [4.607, 2.051, 11.464], [12.799, 12.159, 4.198], [6.763, 14.131, 4.037], [3.294, 3.325, 4.364], [7.044, 5.501, 9.456], [9.596, 1.372, 1.455], [9.633, 9.097, 0.364], [11.033, 5.027, 8.771], [7.901, 8.799, 3.692], [5.373, 9.638, 6.716], [9.698, 6.028, 4.857], [1.126, 6.562, 9.804], [0.765, 10.35, 1.317], [2.394, 12.385, 6.901], [0.558, 1.791, 6.95], [6.931, 9.78, 12.302], [13.011, 4.428, 4.813], [9.983, 7.288, 11.311], [10.621, 13.767, 8.356], [10.331, 0.765, 5.077], [10.546, 0.176, 11.957], [3.128, 5.43, 0.848]]}}, "run_times": ["melt and quench on a learned NEP in LAMMPS, and an anneal on PET-MAD-S 1.6, 6 runs (98 to 102 atoms): 1,359 to 1,434 s each on 4 vCPUs (AMD EPYC).", "r²SCAN+rVV10 relaxation in VASP, 6 runs (98 to 102 atoms): 789 to 2,566 s each on 16 vCPUs (AMD EPYC).", "r²SCAN response to a field in VASP, 4 runs (98 to 102 atoms): 1,369 to 3,013 s each on 16 vCPUs (AMD EPYC).", "r²SCAN+rVV10 force constants in VASP, 4 runs (98 to 102 atoms): 448 to 794 s each on 16 vCPUs (AMD EPYC).", "r²SCAN+rVV10 elastic constants in VASP, 6 runs (98 to 102 atoms): 597 to 2,359 s each on 16 vCPUs (AMD EPYC, Intel Xeon).", "HSE06 levels in VASP, 4 runs (98 to 102 atoms): 127 to 319 s each on 16 vCPUs (AMD EPYC, Intel Xeon).", "r²SCAN optical spectrum in VASP, 4 runs (98 to 102 atoms): 424 to 1,058 s each on 16 vCPUs (AMD EPYC)."]}